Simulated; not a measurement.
{"formula": "Ge(TeO3)2", "space_group": "P2_1/c", "property": "point defect", "of": {"defect": "Cr on Te's site"}, "method": {"name": "r²SCAN supercell at one k-point, searched from several starting structures in PBEsol, relaxed in VASP, given its energies by single points in our DFT code, corrected for its size, and set against HSE06's band edges", "program": "VASP 6.6.1 for the supercells' structures, with our DFT code for their energies, our DFT code for the band edges and the permittivity, and pydefect 0.10.1 for the correction", "known_error": "Twenty-nine levels of Ti to Cu, nearly all in tetrahedral semiconductors, were 0.2 eV from measured ones on average, but both in gaps of over 3.5 eV were 0.8 too high; formation energies were 0.5 eV off for Schottky and Frenkel pairs, nearly all in halides, and a like calculation of neutral oxygen vacancies was 0.8 eV off. All those tests but the oxygen vacancies' had VASP's energies for the supercells, and not our DFT code's. The cells weren't relaxed again in our DFT code, which would usually change the energies only slightly. A capture's relaxation and emission peak are more sensitive to that."}, "notes": ["Charges from +2 to −2 were calculated, in a supercell of 72 atoms whose images lie 10.5 Å apart. There, at one mean-value k-point, away from Γ, VASP relaxed 29 defect structures with PBEsol, and then, with r²SCAN, the best at each charge that the defect held. A relaxation stops, often at its first step in the second functional, once it is predicted to gain under 4 meV more in the first or 8 meV in the second, and that gain is counted. One that runs out of steps may have up to 50 meV left. The size correction (after Kumagai and Oba) uses a static permittivity of 7.6 to 9.2 by axis.", "The remaining notes are on the crystal's structure and ground state.", "The gap in r²SCAN is typically 20 to 30% too narrow, by our tests."], "caution": "Some of these results are doubtful; see the notes after them.", "structure": {"cell": {"a": 5.249, "b": 7.129, "c": 8.955, "beta": 124.51}, "sites": [["Ge", "2a", 0, 0, 0], ["Te", "4e", 0.3, 0.1565, 0.7804], ["O", "4e", 0.1867, 0.0877, 0.2383], ["O", "4e", 0.2742, 0.7076, 0.588], ["O", "4e", 0.2882, 0.1477, 0.9887]], "relaxed_in": "r²SCAN", "starting_structure": "a measured one from the Crystallography Open Database"}, "values": {"host_band_gap_eV": 5.38, "stable_charges": [2, 1, 0, -1, -2], "transition_levels": [{"charges": "+2/+1", "above_valence_band_eV": 1.24, "below_conduction_band_eV": 4.14}, {"charges": "+1/0", "above_valence_band_eV": 2.4, "below_conduction_band_eV": 2.98}, {"charges": "0/-1", "above_valence_band_eV": 2.8, "below_conduction_band_eV": 2.58}, {"charges": "-1/-2", "above_valence_band_eV": 4.67, "below_conduction_band_eV": 0.71}], "formation_energy_with_fermi_level_at_valence_band_top_eV": {"+2": -0.57, "+1": 0.67, "0": 3.07, "-1": 5.87, "-2": 10.54}, "formation_energy_with_fermi_level_in_mid_gap_eV": 3.07, "growth_for_these_energies": {"favours_the_defect": "most", "chemical_potentials_from_elements_at_0_K_eV": {"Cr": -3.64, "Te": 0.0}, "in_equilibrium_with": ["solid GeO₂ from the Materials Project", "solid Cr₂TeO₆"]}, "unpaired_electrons": {"+2": 0, "+1": 1, "0": 2, "-1": 3, "-2": 4}, "capture_of_a_carrier": {"charge_before": -1, "captures": "hole", "zero_phonon_line_eV": 2.8, "relaxation_energy_eV": 0.97, "mean_phonon_energy_meV": 75, "huang_rhys_factor": null, "classical_barrier_to_nonradiative_capture_eV": null, "emission_peak_if_radiative_eV": 1.83, "emission_width_at_300_K_eV": 0.67}}, "ground_state": {"method": "r²SCAN", "program": "our DFT code", "energy_above_hull_meV_per_atom": 0, "magnetic_order": "none"}, "notes_on_the_results": {"notes": ["Aligned by the mean electrostatic potential, HSE06's valence-band top lies 0.62 eV below r²SCAN's, and its conduction-band bottom 0.30 eV above r²SCAN's, whose gap is 4.46 eV with the supercell's settings. These values leave out spin–orbit coupling, which narrows the ground state's gap by 0.09 eV. Unless it is said below, a deep level stays put while those edges move, so its depth changes by that edge's shift.", "The formation energies and levels are from single points in our DFT code with r²SCAN, at the same k-point, on the structures that VASP relaxed: the perfect cell's and the defect's at charges of +2, +1, 0, −1 and −2. The elements' energies are our DFT code's too, as the chemical potentials are. The structures, the spins, the orbitals that decide which states count and the relaxation that follows a capture are VASP's. So are r²SCAN's own gap and band edges above, and the energy by which the perfect crystal traps a carrier, which therefore compares only roughly with the energies here.", "At a charge of +2, it has 4 O at 1.58 to 1.81 Å, where Te had 3 O at 1.89 Å, and lies 2.1 Å off the site, and one O atom has moved 0.9 Å towards the defect's site. At a charge of +1, with one unpaired electron and 80% of the atoms' spin on one Cr, it has 3 O at 1.55 to 1.78 Å, where Te had 3 O at 1.89 Å, and lies 1.1 Å off the site, and one O atom has moved 2.4 Å off its site. At a charge of 0, with two unpaired electrons and 89% of the atoms' spin on one Cr, it has 3 O at 1.65 to 1.73 Å, where Te had 3 O at 1.89 Å, and lies 1.1 Å off the site. At a charge of −1, with three unpaired electrons and 92% of the atoms' spin on one Cr, it has 3 O at 1.75 to 1.78 Å, where Te had 3 O at 1.89 Å, and lies 1.0 Å off the site. At a charge of −2, with four unpaired electrons and 95% of the atoms' spin on one Cr, it has 3 O at 1.88 to 1.91 Å, where Te had 3 O at 1.89 Å, and lies 1.2 Å off the site.", "At a charge of −1 the defect can capture a hole from the valence-band top, which frees 2.80 eV. The atoms then move, by 3.7 amu^½ Å in mass-weighted distance, and give 0.97 eV to phonons, so the emission peaks at 1.83 eV. Of that relaxation, 0.28 eV is the correction for the cell's size, mostly for the ions' polarisation beyond it. The motion and its forces are only those within the cell. By the forces that set off that motion, the phonons' mean energy is 75 meV. That makes the band 0.64 eV wide at half its height in the cold, and 0.67 eV at 300 K. The classical barrier to capture and the Huang–Rhys factor are too sensitive to the small forces that were left on the initial structure to be given. Any error in HSE06's gap passes into these energies. Stiff modes rule the phonons' mean energy, and far softer ones the atoms' motion, so a Huang–Rhys factor made from that energy couldn't be trusted. This isn't the light of a transition within Cr's own d or f shells, which wasn't calculated. The hole is taken from its band's edge, though by this method it first traps itself in this crystal, by 0.50 eV, which would lower the zero-phonon line by as much. In our tests in GaN, this method's emission peaks were 0.15 to 0.9 eV too low.", "At a charge of −2 at least one starting structure didn't settle, or rearranged the whole cell, and is left out. Where Cr has a partly filled d or f shell, its levels are less sure, since r²SCAN misplaces such a shell.", "O₂ is taken as no richer than at 1000 K and 1 bar, and all else is at 0 K. With the Fermi level less than 0.28 eV above the valence-band top, or less than 0.11 eV below the conduction-band bottom, its energy is below zero, so it would form until it had pushed the Fermi level back.", "By this method, the last electron at a charge of −2 is bound hardly more deeply, if at all, than one that traps itself in the perfect crystal, which gains 0.77 eV with its self-interaction avoided. So it may belong or pass to the host, and that charge may not be stable. At a charge of +2 it has moved so far that it is really an interstitial beside a vacancy. Only the nearest neighbours are listed, so longer bonds may be left out. HSE06 often makes so wide a gap too narrow, by a few tenths of an eV or, in the widest, by over 2 eV, so levels may lie further from one edge or both than is given, and one just inside the true gap may be missed. The edges' error also passes into the formation energies of charged states, and of those with a shallow or localised carrier."]}, "run_times": {"this_property": ["Our DFT code, r²SCAN single point, 7 runs: from 9 s (18 atoms, 36 k-points) to 75 s (72 atoms, 1 k-point, spin-polarised, charged cell) on 4 vCPUs, summing to 6.1 min.", "Our DFT code, HSE06 single point with band energies (18 atoms, 24 k-points, bands at 4 k-points): 73 s on 16 vCPUs (AMD EPYC).", "Our DFT code, r²SCAN single point with band energies (18 atoms, 64 k-points, bands at 4 k-points): 19 s on 4 vCPUs (AMD EPYC).", "Our DFT code, r²SCAN DFPT Γ-point phonons, permittivity and Born charges with their ground state (18 atoms, 36 k-points, further k-points of its own for the field's response): 38 s on 16 vCPUs (AMD EPYC).", "pydefect, finite-size charge corrections, 26 runs: 1 to 3 s each on 4 vCPUs, summing to 56 s.", "Its runs, timed or not, include those on the perfect crystal, and any on an element, but not those behind its hull of competing phases."]}}